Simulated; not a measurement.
{"formula": "Mg8Rh2Au", "space_group": "C2/m", "property": "relaxed structure and formation energy", "method": {"name": "r²SCAN", "program": "dft", "known_error": "On alloys and other crystals with few anions or none in our tests, it missed measured formation enthalpies by 0.05 eV per atom and volumes by 1.5% on average. Its competing phases and elements may have used any of our builds. Put on one zero, their energies agreed within 0.13 meV per atom in nine of ten, but about one magnetic run in fifty ended in another state."}, "notes": ["A learned potential took the relaxation's first steps, and DFT finished it. No distortion of lower symmetry was looked for, except any that an order of spins or orbitals brings, so the crystal may be unstable against one.", "The values with spin–orbit coupling rest on a further run, with no atom moved. All the others leave it out.", "The hull is built from a list of measured and predicted phases of these elements, in the same method. Most of those were relaxed by a learned potential and then loosely by DFT, which in a few left the potential's cell as it was.", "In our tests the cohesive energies of 22 transition metals missed by 0.4 eV per atom on average, and a compound carries its elements' errors in proportion.", "The states at the Fermi level are averaged over about 0.1 eV.", "A label such as Mg1 counts that element's sites, in the structure's order.", "The formation energy is relative to hcp Mg, fcc Rh and fcc Au.", "Our list of phases has no other structure of this formula, so none was compared."], "values": {"formation_energy_eV_per_atom": -0.374, "energy_above_hull_meV_per_atom": 26, "cohesive_energy_eV_per_atom": 2.92, "band_gap_eV": 0.0, "states_at_fermi_level_per_eV_per_atom": 0.33, "unenhanced_sommerfeld_coefficient_mJ_per_K2_per_mol_of_atoms": 0.78, "density_g_per_cm3": 5.0, "volume_Å3_per_atom": 18.02, "magnetic_order": "none", "formation_energy_with_spin_orbit_eV_per_atom": -0.377, "band_gap_with_spin_orbit_eV": 0.0, "states_at_fermi_level_with_spin_orbit_per_eV_per_atom": 0.33, "dimensions_of_bonding": 3, "is_polar": false, "nearest_neighbours_Å": {"Mg–Rh": 2.65, "Mg–Au": 2.78}, "neighbours": {"Mg1": "3 Rh (2 at 2.65 and 1 at 2.89 Å), 1 Au at 2.84 Å and 8 Mg (6 at 2.89 to 3.04 and 2 at 3.45 Å)", "Mg2": "3 Rh (1 at 2.71 and 2 at 2.98 Å), 1 Au at 2.78 Å and 8 Mg at 2.85 to 3.08 Å [distorted cuboctahedron]", "Mg3": "3 Rh (1 at 2.70 and 2 at 2.82 Å), 8 Mg at 2.85 to 3.10 Å and 2 Au at 3.17 Å", "Mg4": "1 Rh at 2.71 Å, 9 Mg at 2.93 to 3.45 Å and 2 Au at 3.00 Å [1 more Rh at 3.43 Å]", "Rh": "10 Mg at 2.65 to 2.98 Å", "Au": "12 Mg at 2.78 to 3.17 Å [cuboctahedron]"}, "shortest_distances_of_other_pairs_Å": {"Rh–Rh": 3.62, "Rh–Au": 3.98}, "lowest_mixture_of_other_formulas": [{"formula": "Mg2Rh", "space_group": "I4/mmm", "share_of_atoms": 0.482, "formation_energy_eV_per_atom": -0.429, "structure_is_from": "the Materials Project"}, {"formula": "Mg3Au", "space_group": "P6_3cm", "share_of_atoms": 0.364, "formation_energy_eV_per_atom": -0.434, "structure_is_from": "the Materials Project"}, {"formula": "Mg44Rh7", "space_group": "F-43m", "share_of_atoms": 0.154, "formation_energy_eV_per_atom": -0.228, "structure_is_from": "the Materials Project"}], "energy_above_that_mixture_meV_per_atom": 26}, "structure": {"cell": {"a": 14.421, "b": 4.438, "c": 6.723, "beta": 112.88}, "sites": [["Mg", "4i", 0.1193, 0, 0.4507], ["Mg", "4i", 0.1751, 0, 0.9194], ["Mg", "4i", 0.3357, 0, 0.7726], ["Mg", "4i", 0.4653, 0, 0.2636], ["Rh", "4i", 0.2951, 0, 0.3449], ["Au", "2a", 0, 0, 0]], "relaxed_in": "r²SCAN", "before_relaxation": {"source": "a calculated one from the Alexandria database", "space_group": "C2/m", "cell": {"a": 14.621, "b": 4.452, "c": 6.784, "beta": 113}, "sites": [["Mg", "4i", 0.12, 0, 0.4498], ["Mg", "4i", 0.1745, 0, 0.9183], ["Mg", "4i", 0.334, 0, 0.7709], ["Mg", "4i", 0.467, 0, 0.264], ["Rh", "4i", 0.2971, 0, 0.3424], ["Au", "2a", 0, 0, 0]]}}, "notes_on_the_results": {"notes": ["No lower state came from starting with parallel or opposed spins."]}, "run_times": {"relaxation_and_ground_state": ["The learned potential PET-MAD, first guess at the structure, which DFT may not use (11 atoms): 11 s on 4 vCPUs (AMD EPYC).", "r²SCAN single point, 5 runs (11 atoms): from 12 s (160 k-points, light settings) to 18 s (48 k-points, spin-polarised) on 4 vCPUs (AMD EPYC), summing to 70 s.", "r²SCAN single point, 8 runs: from 9 s (11 atoms, 160 k-points, spin-polarised, light settings) to 34 s (22 atoms, 96 k-points, spin-polarised, light settings) on 16 vCPUs (AMD EPYC), summing to 2.3 min.", "r²SCAN relaxation, 2 runs (11 atoms): 16 s (192 k-points, 6 steps) and 18 s (432 k-points, 5 steps) on 16 vCPUs (AMD EPYC).", "r²SCAN single point with band energies (11 atoms, 243 k-points, bands at 282 k-points): 15 s on 16 vCPUs (AMD EPYC).", "r²SCAN single point with density of states (11 atoms, 135 k-points, 1,080-point k-mesh for the density of states): 10 s on 16 vCPUs (AMD EPYC).", "r²SCAN+SOC single point with density of states (11 atoms, 135 k-points, 1,080-point k-mesh for the density of states): 42 s on 16 vCPUs (AMD EPYC).", "Together these used 69 vCPU-minutes."]}}